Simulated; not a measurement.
{"formula": "LaSc2NiIr2Sn3", "space_group": "Amm2", "property": "Mössbauer parameters", "of": {"nucleus": "193Ir"}, "method": {"name": "r²SCAN", "program": "dft", "known_error": "These runs use's own PAW data, which differ from the ground state's."}, "notes": ["Spin–orbit coupling is left out, which can move the gradients at and beside Ir and Sn. In our tests it moved some heavy elements' by next to nothing, and Bi's in Bi₂Se₃ by over half."], "values": {"sites": {"Ir": {"isomer_shift_mm_per_s": 0.81, "quadrupole_splitting_mm_per_s": 6.09, "Vzz_1e21_V_per_m2": 39.5, "asymmetry": 0.02, "Vzz_axis": "along a"}}}, "structure": {"cell": {"a": 3.725, "b": 12.979, "c": 7.421}, "sites": [["La", "2a", 0, 0, 0], ["Sc", "4d", 0, 0.2041, 0.3851], ["Ni", "2a", 0, 0, 0.5836], ["Ir", "4e", 0.5, 0.1725, 0.0874], ["Sn", "2b", 0.5, 0, 0.3426], ["Sn", "4e", 0.5, 0.1321, 0.7089]], "relaxed_in": "r²SCAN", "starting_structure": "a calculated one from the Open Quantum Materials Database"}, "ground_state": {"method": "r²SCAN", "program": "dft", "energy_above_hull_meV_per_atom": 114, "magnetic_order": "none"}, "notes_on_the_results": {"notes": ["The parameters are for atoms at rest. Velocities are for the γ ray of 73 keV. The splitting has the sign of eQVzz, for the ground level's tabulated quadrupole moment Q of +751 mb (Stone, IAEA, INDC(NDS)-0833, 2021).", "By Löwdin's projections in the DFT code, Ir's d orbitals hold 8.20 electrons, and dxy + dx²−y² − (dxz + dyz)/2 − dz² is −0.02, with z along the axis of Vzz. These counts move charge from anions to cations, so they compare only between sites with like neighbours, and to about 0.03 electron. A positive imbalance makes Vzz more positive, but uneven p orbitals, which aren't counted, often outweigh it.", "The isomer shift is against Ir metal, from the density at the nucleus by a straight line that is fitted to the measured shifts of 7 sites. So few sites make the known error itself unsure, and five of them are complex ions, which we calculated in salts of our own choice."]}, "run_times": {"this_property": ["r²SCAN single point with electric field gradients (9 atoms, 2,304 k-points): 55 s on 16 vCPUs (Intel Xeon).", "r²SCAN single point with electric field gradients on a coarser k-mesh as a check (9 atoms, 1,120 k-points): 2.4 min on 4 vCPUs (Intel Xeon).", "r²SCAN single point (9 atoms, 540 k-points): 67 s on 4 vCPUs (AMD EPYC).", "Together these used 29 vCPU-minutes."]}}